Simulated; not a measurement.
{"formula": "Y2MgRu5Si2", "space_group": "P4/mbm", "property": "relaxed structure and formation energy", "method": {"name": "r²SCAN", "program": "dft", "known_error": "On alloys and other crystals with few anions or none in our tests, it missed measured formation enthalpies by 0.05 eV per atom and volumes by 1.5% on average. Its competing phases and elements may have used any of our builds. Put on one zero, their energies agreed within 0.13 meV per atom in nine of ten, but about one magnetic run in fifty ended in another state."}, "notes": ["A learned potential took the relaxation's first steps, and DFT finished it. No distortion of lower symmetry was looked for, except any that an order of spins or orbitals brings, so the crystal may be unstable against one.", "The hull is built from a list of measured and predicted phases of these elements, in the same method. Most of those were relaxed by a learned potential and then loosely by DFT, which in a few left the potential's cell as it was.", "In our tests the cohesive energies of 22 transition metals missed by 0.4 eV per atom on average, and a compound carries its elements' errors in proportion.", "The states at the Fermi level are averaged over about 0.1 eV.", "A label such as Ru1 counts that element's sites, in the structure's order.", "Our list of phases has no other structure of this formula, so none was compared."], "structure": {"cell": {"a": 9.953, "c": 3.279}, "sites": [["Y", "4g", 0.1728, 0.6728, 0], ["Mg", "2a", 0, 0, 0], ["Ru", "2c", 0, 0.5, 0.5], ["Ru", "8j", 0.0696, 0.2127, 0.5], ["Si", "4g", 0.3728, 0.8728, 0]], "relaxed_in": "r²SCAN", "before_relaxation": {"source": "a calculated one from the Alexandria database", "space_group": "P4/mbm", "cell": {"a": 10.003, "c": 3.306}, "sites": [["Y", "4g", 0.1727, 0.6727, 0], ["Mg", "2a", 0, 0, 0], ["Ru", "2c", 0, 0.5, 0.5], ["Ru", "8j", 0.0693, 0.2117, 0.5], ["Si", "4g", 0.3724, 0.8724, 0]]}}, "values": {"formation_energy_eV_per_atom": -0.531, "energy_above_hull_meV_per_atom": 71, "cohesive_energy_eV_per_atom": 5.61, "band_gap_eV": 0.0, "states_at_fermi_level_per_eV_per_atom": 0.82, "unenhanced_sommerfeld_coefficient_mJ_per_K2_per_mol_of_atoms": 1.92, "density_g_per_cm3": 7.81, "volume_Å3_per_atom": 16.24, "magnetic_order": "none", "dimensions_of_bonding": 3, "is_polar": false, "nearest_neighbours_Å": {"Ru–Si": 2.36, "Mg–Ru": 2.77, "Y–Si": 2.81}, "neighbours": {"Y": "3 Si (1 at 2.81 and 2 at 3.02 Å), 10 Ru (2 at 2.93, 4 at 3.07 and 4 at 3.13 Å) and 2 Y at 3.28 Å", "Mg": "8 Ru at 2.77 Å [cube]", "Ru1": "4 Si at 2.43 Å, 4 Y at 2.93 Å and 4 Ru at 2.94 Å", "Ru2": "2 Si at 2.36 Å (88° apart), 2 Mg at 2.77 Å, 4 Ru (1 at 2.94, 1 at 3.06 and 2 at 3.15 Å) and 4 Y (2 at 3.07 and 2 at 3.13 Å)", "Si": "6 Ru (4 at 2.36 and 2 at 2.43 Å) and 3 Y (1 at 2.81 and 2 at 3.02 Å)"}, "shortest_distances_of_other_pairs_Å": {"Mg–Mg": 3.28, "Si–Si": 3.28, "Y–Mg": 3.68, "Mg–Si": 3.92}, "lowest_mixture_of_other_formulas": [{"formula": "YRu2Si2", "space_group": "I4/mmm", "share_of_atoms": 0.5, "formation_energy_eV_per_atom": -0.97, "structure_is_from": "the Materials Project"}, {"formula": "YRu2", "space_group": "P6_3/mmc", "share_of_atoms": 0.3, "formation_energy_eV_per_atom": -0.314, "structure_is_from": "the Materials Project"}, {"formula": "Mg3Ru2", "space_group": "P4_132", "share_of_atoms": 0.167, "formation_energy_eV_per_atom": -0.138, "structure_is_from": "the Materials Project"}, {"formula": "Ru", "share_of_atoms": 0.033}], "energy_above_that_mixture_meV_per_atom": 71}, "notes_on_the_results": {"notes": ["The formation energy is relative to hcp Y (ferromagnetic in r²SCAN, unlike the real metal; the moments lower that metal by about 40 meV per Y atom), hcp Mg, hcp Ru and diamond Si.", "No lower state came from starting with parallel or opposed spins."]}, "run_times": {"relaxation_and_ground_state": ["The learned potential PET-MAD, first guess at the structure, which DFT may not use (20 atoms): 12 s on 4 vCPUs (AMD EPYC).", "r²SCAN single point, 5 runs (20 atoms): from 14 s (108 k-points, light settings) to 37 s (108 k-points, spin-polarised, light settings) on 4 vCPUs (Intel Xeon), summing to 2.1 min.", "r²SCAN single point, 6 runs: from 12 s (20 atoms, 288 k-points) to 50 s (40 atoms, 54 k-points, spin-polarised, light settings) on 16 vCPUs (Intel Xeon), summing to 2.5 min.", "r²SCAN relaxation, 2 runs (20 atoms, 5 steps): 10 s (288 k-points) and 23 s (112 k-points) on 16 vCPUs.", "r²SCAN single point with band energies (20 atoms, 144 k-points, bands at 84 k-points): 28 s on 16 vCPUs (Intel Xeon).", "Together these used 66 vCPU-minutes."]}}